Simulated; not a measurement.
{"formula": "RbGaAl2Cl8", "space_group": "R-3", "property": "orbital make-up of the electronic states", "method": {"name": "r²SCAN+rVV10, with Löwdin's projections of the states", "program": "our DFT code", "known_error": "In our tests on 61 crystals, our DFT code and VASP agreed within 0.05 eV on a centre and 1 point on a share nine times in ten, but another choice of orbitals often changes a share by 10 to 60% of itself, and typically moves a centre by 0.1 eV, or by 0.3 for an early metal's d and 0.7 for a metal's p."}, "notes": ["Our DFT code projects the states on free atoms' orbitals, made orthogonal by Löwdin's method, and our own script averages over energy, so counts and shares are approximate.", "A shell's centre is the mean energy of the middle 80% of its filled states, over all its element's atoms, and its marks are the means around their 10% and 90% points. Its count includes its share of the bonds, so a formally empty shell has one too.", "Energies are from the valence-band top, and states are counted down to −17 eV. A shell may have gaps between its marks, so its centre is a mean and needn't be a level. Weight in a distant band can pull a mark far out, and the centre too.", "The shares of the highest filled and the lowest empty state are means over any states that are degenerate with them. Those within 0.3 eV can differ, since a flatter band nearby can outweigh that state.", "The rest of the states lies in shells that aren't named, such as most elements' outer s, or in no orbital, as between the atoms. Most metals' empty p shells aren't projected on, so their neighbours' counts and shares take in part of that weight.", "These states are calculated without spin–orbit coupling, which would split Rb 4p.", "The remaining notes are on the crystal's structure and ground state.", "The gap of a halide in r²SCAN+rVV10 is typically 25 to 35% too narrow, by our tests."], "values": {"filled_shells": {"Rb 4p": {"electrons_per_atom": 6.0, "centre_eV": -9.21, "lower_mark_eV": -9.2, "upper_mark_eV": -9.2}, "Ga 4s": {"electrons_per_atom": 2.0, "centre_eV": -2.06, "lower_mark_eV": -4.5, "upper_mark_eV": 0.0}, "Ga 4p": {"electrons_per_atom": 0.7, "centre_eV": null, "lower_mark_eV": null, "upper_mark_eV": -1.7}, "Al 3p": {"electrons_per_atom": 1.5, "centre_eV": null, "lower_mark_eV": null, "upper_mark_eV": -2.5}, "Cl 3p": {"electrons_per_atom": 5.5, "centre_eV": -2.16, "lower_mark_eV": -4.0, "upper_mark_eV": -1.1}}, "shares_within_0.3_eV_of_the_valence_band_top_percent": {"Cl 3p": 53, "Ga 4s": 44, "Al 3p": 1, "the rest": 3}, "shares_within_0.3_eV_of_the_conduction_band_bottom_percent": {"Ga 4p": 69, "Cl 3p": 7, "Al 3p": 1, "the rest": 23}, "shares_of_the_highest_filled_state_percent": {"Cl 3p": 56, "Ga 4s": 40, "Al 3p": 1, "the rest": 3}, "shares_of_the_lowest_empty_state_percent": {"Ga 4p": 65, "Cl 3p": 6, "the rest": 29}}, "structure": {"cell": {"a": 6.526, "c": 27.157}, "sites": [["Rb", "3a", 0, 0, 0], ["Ga", "3b", 0, 0, 0.5], ["Al", "6c", 0, 0, 0.2555], ["Cl", "6c", 0, 0, 0.3343], ["Cl", "18f", 0.0009, 0.3824, 0.437]], "relaxed_in": "r²SCAN+rVV10", "starting_structure": "a calculated one from the Alexandria database"}, "ground_state": {"method": "r²SCAN+rVV10", "program": "our DFT code", "energy_above_hull_meV_per_atom": 24, "magnetic_order": "none"}, "notes_on_the_results": {"notes": ["Part of Ga 4p lies far down, among the s bands, which pull its lower mark down to −14.7 eV, and can pull its centre too, which comes out at −4.51 eV, so neither is given as a value.", "Part of Al 3p lies far down, among the s bands, which pull its lower mark down to −14.5 eV, and can pull its centre too, which comes out at −7.85 eV, so neither is given as a value.", "The highest energy at which Rb 4p holds most of the states is −9.19 eV, and the next band begins 3.90 eV above that."]}, "run_times": {"this_property": ["Our DFT code, r²SCAN+rVV10 single point with density of states (12 atoms, 5×5×5 k-mesh, 10×10×10 k-mesh for the density of states): 46 s on 16 vCPUs (Intel Xeon)."]}}